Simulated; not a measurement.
{"formula": "C15H14Br2O4", "space_group": "P-1", "property": "relaxed structure and formation energy", "method": {"name": "r²SCAN+rVV10", "program": "dft", "known_error": "On molecular and organic crystals with hydrogen in our tests, none with a Hubbard U, it put 14 formation energies 0.1 eV per atom below their measured enthalpies, and made volumes 5% too small, on average. Its competing phases and elements may have used any of our builds. Put on one zero, their energies agreed within 0.13 meV per atom in nine of ten, but about one magnetic run in fifty ended in another state."}, "notes": ["The hull is built from a list of measured and predicted phases of these elements, in the same method. Most of those were relaxed by a learned potential and then loosely by DFT, which in a few left the potential's cell as it was.", "The formation energy leaves out zero-point energy, which matters with so much hydrogen.", "The cohesive energy is relative to free atoms, and not to free molecules.", "An organic compound can lie far above the hull and still keep, since its bonds change only over high barriers.", "The groups are judged by their atoms' distances, and leave out bonds to metals.", "A label such as C1 counts that element's sites, in the structure's order.", "The formation energy is relative to graphite, H₂ molecules, O₂ molecules and solid Br₂.", "Our list of phases has no other structure of this formula, so none was compared.", "In a crystal of molecules, the gap in r²SCAN+rVV10 was typically 35 to 45% narrower than by G₀W₀ in our tests."], "values": {"formation_energy_eV_per_atom": -0.226, "energy_above_hull_meV_per_atom": 236, "cohesive_energy_eV_per_atom": 4.87, "band_gap_eV": 2.69, "gap_is_direct": false, "least_direct_gap_eV": 2.74, "density_g_per_cm3": 1.95, "volume_Å3_per_atom": 10.18, "magnetic_order": "none", "covalent_groups_of_non_metals_per_formula_unit": {"C15H14Br2O4": 1}, "dimensions_of_bonding": 0, "is_polar": false, "nearest_neighbours_Å": {"C–H": 1.08, "C–O": 1.21, "C–C": 1.35, "C–Br": 1.88}, "neighbours": {"C1 and C14": "3 H at 1.09 Å and 1 C at 1.52 to 1.53 Å", "C2": "3 H (2 at 1.09 and 1 at 1.10 Å) and 1 O at 1.42 Å", "C3, C4 and C7": "1 H at 1.08 Å and 2 C at 1.35 to 1.42 Å (C–C–C 120 to 121°)", "C5 and C11": "3 C at 1.39 to 1.50 Å", "C6": "2 C at 1.35 and 1.45 Å (123° apart) and 1 Br at 1.88 Å", "C8 and C10": "1 O at 1.35 to 1.36 Å and 2 C at 1.39 to 1.40 Å", "C9": "2 O at 1.21 and 1.39 Å and 1 C at 1.45 Å", "C12": "1 O at 1.45 Å and 3 C (1 at 1.52 and 2 at 1.53 Å)", "C13": "1 H at 1.10 Å, 1 O at 1.43 Å and 2 C at 1.50 and 1.53 Å", "C15": "1 H at 1.09 Å, 2 C at 1.53 Å (C–C–C 113°) and 1 Br at 1.98 Å", "H1, H2, H3, H4, H5, H6, H7, H8, H9, H10, H11, H12, H13 and H14": "1 C at 1.08 to 1.10 Å", "O1, O2 and O4": "2 C at 1.35 to 1.45 Å (112 to 123° apart)", "O3": "1 C at 1.21 Å", "Br1 and Br2": "1 C at 1.88 to 1.98 Å"}, "lowest_mixture_of_other_formulas": [{"formula": "C", "share_of_atoms": 0.4}, {"formula": "(H3O)Br·2H2O", "space_group": "Cc", "share_of_atoms": 0.314, "formation_energy_eV_per_atom": -0.978, "structure_is_from": "the Materials Project"}, {"formula": "CH4", "space_group": "I-43m", "share_of_atoms": 0.143, "formation_energy_eV_per_atom": -0.258, "structure_is_from": "the Materials Project"}, {"formula": "(H3O)Br", "space_group": "R3m", "share_of_atoms": 0.143, "formation_energy_eV_per_atom": -0.827, "structure_is_from": "the Materials Project"}], "energy_above_that_mixture_meV_per_atom": 236}, "structure": {"cell": {"a": 6.926, "b": 8.424, "c": 13.099, "alpha": 104.62, "beta": 92.72, "gamma": 104.07}, "sites": [["C", "2i", 0.0725, 0.283, 0.0856], ["C", "2i", 0.2027, 0.8142, 0.1829], ["C", "2i", 0.2368, 0.6448, 0.6097], ["C", "2i", 0.2428, 0.3653, 0.4893], ["C", "2i", 0.2475, 0.5383, 0.5084], ["C", "2i", 0.2519, 0.8118, 0.6221], ["C", "2i", 0.2618, 0.2717, 0.3898], ["C", "2i", 0.2706, 0.6114, 0.4235], ["C", "2i", 0.2735, 0.8883, 0.5348], ["C", "2i", 0.2882, 0.3492, 0.3064], ["C", "2i", 0.2926, 0.5203, 0.3218], ["C", "2i", 0.2954, 0.3095, 0.1186], ["C", "2i", 0.3333, 0.6099, 0.2369], ["C", "2i", 0.3818, 0.1954, 0.0347], ["C", "2i", 0.4012, 0.4988, 0.1413], ["H", "2i", -0.0002, 0.1468, 0.0623], ["H", "2i", -0.0002, 0.3447, 0.15], ["H", "2i", 0.0605, 0.8409, 0.1655], ["H", "2i", 0.0531, 0.3346, 0.0184], ["H", "2i", 0.2202, 0.5911, 0.6768], ["H", "2i", 0.2253, 0.3056, 0.5537], ["H", "2i", 0.2886, 0.8147, 0.1146], ["H", "2i", 0.2889, 0.9132, 0.2519], ["H", "2i", 0.2586, 0.1389, 0.3754], ["H", "2i", 0.2957, 0.0636, 0.0218], ["H", "2i", 0.3709, 0.2298, 0.96], ["H", "2i", 0.376, 0.5407, 0.0707], ["H", "2i", 0.4521, 0.7277, 0.2696], ["H", "2i", 0.4623, 0.7943, 0.9406], ["O", "2i", 0.1571, 0.653, 0.2045], ["O", "2i", 0.2766, 0.7777, 0.4371], ["O", "2i", 0.287, 0.035, 0.5377], ["O", "2i", 0.3165, 0.2509, 0.2125], ["Br", "2i", 0.2435, 0.9587, 0.7556], ["Br", "2i", 0.3033, 0.4568, 0.8339]], "relaxed_in": "r²SCAN+rVV10", "before_relaxation": {"source": "a measured one from the Crystallography Open Database", "space_group": "P-1", "cell": {"a": 7.119, "b": 8.519, "c": 13.366, "alpha": 105.34, "beta": 90.45, "gamma": 103.38}, "sites": [["C", "2i", 0.0762, 0.2777, 0.0942], ["C", "2i", 0.1827, 0.7953, 0.1849], ["C", "2i", 0.2392, 0.6528, 0.6078], ["C", "2i", 0.2447, 0.3714, 0.4888], ["C", "2i", 0.2488, 0.5428, 0.5074], ["C", "2i", 0.253, 0.8147, 0.6187], ["C", "2i", 0.2636, 0.277, 0.3909], ["C", "2i", 0.2703, 0.6103, 0.4232], ["C", "2i", 0.2715, 0.8884, 0.5309], ["C", "2i", 0.2877, 0.3513, 0.3085], ["C", "2i", 0.2908, 0.5188, 0.3224], ["C", "2i", 0.293, 0.3044, 0.1231], ["C", "2i", 0.3264, 0.6028, 0.2368], ["C", "2i", 0.3775, 0.1879, 0.0381], ["C", "2i", 0.3945, 0.4891, 0.1422], ["H", "2i", 0.0142, 0.1603, 0.078], ["H", "2i", 0.0182, 0.3381, 0.1518], ["H", "2i", 0.0602, 0.8182, 0.1723], ["H", "2i", 0.0609, 0.3181, 0.0348], ["H", "2i", 0.2232, 0.6108, 0.6656], ["H", "2i", 0.229, 0.3219, 0.5435], ["H", "2i", 0.2537, 0.7904, 0.1238], ["H", "2i", 0.2553, 0.8827, 0.2421], ["H", "2i", 0.2605, 0.1638, 0.379], ["H", "2i", 0.3128, 0.0735, 0.0325], ["H", "2i", 0.3597, 0.212, 0.973], ["H", "2i", 0.3663, 0.524, 0.0807], ["H", "2i", 0.4274, 0.707, 0.2619], ["H", "2i", 0.4867, 0.7949, 0.9447], ["O", "2i", 0.1525, 0.6428, 0.2086], ["O", "2i", 0.2746, 0.7766, 0.4357], ["O", "2i", 0.2816, 0.03, 0.5337], ["O", "2i", 0.3143, 0.2487, 0.2144], ["Br", "2i", 0.2496, 0.9666, 0.7487], ["Br", "2i", 0.3235, 0.4708, 0.8359]]}}, "measured": ["Measured at 299 K: a = 7.119 Å, b = 8.519 Å, c = 13.366 Å, α = 105.34°, β = 90.45° and γ = 103.38° (Bauri et al., Acta Crystallographica E, 2017; COD 2242186). The relaxed volume is 6.1% smaller. In the measured cell, the relaxed fractional coordinates put every atom but H within 0.20 Å of its measured place, and every H within 0.34 Å. A measured place of H is often rough, above all where it was found with X-rays, which hardly see H and put it too near the atom that it is bonded to."], "notes_on_the_results": {"notes": ["DFT reaches this structure both by itself and after a learned potential has taken the relaxation's first steps. No distortion of lower symmetry was looked for, except any that an order of spins or orbitals brings, so the crystal may be unstable against one.", "Its volume ends 6% smaller than in the measured structure from which it began. The calculation leaves out thermal and zero-point expansion.", "The strongest bonds, judged by their lengths, form separate C₁₅H₁₄O₄Br₂ groups, and the shortest contact between those is H–H at 2.23 Å. Between atoms other than H it is O–O at 3.01 Å.", "No moments survive from a start with parallel spins.", "The band gap is indirect, from a point near k = (0.22, 0.2, 0.22) to the zone-boundary point k = (0.5, −0.5, 0.5). The least direct gap lies at a point near k = (0.17, 0.4, −0.06). Here k is in the reciprocal axes of the conventional cell."]}, "run_times": {"relaxation_and_ground_state": ["The learned potential PET-MAD, first guess at the structure, which DFT may not use (70 atoms): 42 s on 4 vCPUs (AMD EPYC).", "r²SCAN+rVV10 single point, 2 runs (70 atoms, 18 k-points, spin-polarised): 11 to 19 s each on 16 vCPUs (AMD EPYC).", "r²SCAN+rVV10 relaxation, 3 runs (70 atoms): from 27 s (64 k-points, 2 steps) to 70 s (18 k-points, 13 steps) on 16 vCPUs, summing to 2.6 min.", "r²SCAN+rVV10 single point with band energies, 2 runs (70 atoms, 18 k-points): 26 s (bands at 60 k-points) and 35 s (bands at 95 k-points) on 16 vCPUs.", "Together these used 69 vCPU-minutes."]}}